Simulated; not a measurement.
{"formula": "CuNb2O6", "space_group": "P-1", "property": "infrared spectrum", "method": {"name": "r²SCAN, from the harmonic vibrations at Γ and the Born charges, with those charges from Berry phases, and with the electronic permittivity in HSE06", "program": "dft", "known_error": "In our tests of r²SCAN on 200 measured infrared and Raman lines of 41 crystals, half of the frequencies were within 1.6% and nine in ten within 7%, soft ones worst, but no intensity was compared with a measurement; none of those tests was on a magnet."}, "notes": ["In our tests HSE06's electronic permittivity was 5% below the measured one in MnO, and 7 to 25% below PBEsol+U's in four oxides.", "By symmetry, the optical modes are 12Ag, seen in Raman spectra alone; and 12Au, seen in infrared spectra alone.", "Only a few kinds of bond are examined in naming a mode's motion, so it may also stretch others.", "The lines are at their harmonic, transverse frequencies. Stability away from Γ wasn't calculated. Intensities are areas, averaged over directions and for a mole of the formula as it's written. A relative one has the largest as 100, and is null where symmetry forbids the line. Only the main shares of the kinetic energy are given.", "The remaining notes are on the crystal's structure and ground state.", "r²SCAN can choose the wrong magnetic order, or give one to a crystal that really has none."], "caution": "Some of these results are doubtful; see the notes after them.", "structure": {"cell": {"a": 3.849, "b": 5.148, "c": 6.534, "alpha": 66.04, "beta": 85.95, "gamma": 71.2}, "sites": [["Cu", "1a", 0, 0, 0], ["Nb", "2i", 0.1712, 0.636, 0.6416], ["O", "2i", 0.0152, 0.9746, 0.7085], ["O", "2i", 0.2442, 0.3052, 0.8974], ["O", "2i", 0.3134, 0.3937, 0.4263]], "relaxed_in": "r²SCAN", "starting_structure": "a calculated one from the Open Quantum Materials Database"}, "values": {"infrared_active_lines": 12, "strongest_line_cm-1": 514, "its_intensity_km_per_mol": 3021, "total_intensity_km_per_mol": 11133, "highest_polar_longitudinal_frequency_cm-1": 932, "lines": [{"frequency_cm-1": 125, "symmetry": "Au", "relative_intensity": 1, "raman_active": false, "kinetic_energy": "Cu 72%, Nb 23%"}, {"frequency_cm-1": 152, "symmetry": "Ag", "relative_intensity": null, "raman_active": true, "kinetic_energy": "Nb 94%"}, {"frequency_cm-1": 157, "symmetry": "Ag", "relative_intensity": null, "raman_active": true, "kinetic_energy": "Nb 65%, O 35%"}, {"frequency_cm-1": 183, "symmetry": "Au", "relative_intensity": 12, "raman_active": false, "kinetic_energy": "O 44%, Cu 37%, Nb 20%"}, {"frequency_cm-1": 204, "symmetry": "Au", "relative_intensity": 9, "raman_active": false, "kinetic_energy": "O 45%, Cu 41%"}, {"frequency_cm-1": 235, "symmetry": "Ag", "relative_intensity": null, "raman_active": true, "kinetic_energy": "O 72%, Nb 28%"}, {"frequency_cm-1": 244, "symmetry": "Ag", "relative_intensity": null, "raman_active": true, "kinetic_energy": "O 61%, Nb 39%"}, {"frequency_cm-1": 246, "symmetry": "Au", "relative_intensity": 13, "raman_active": false, "kinetic_energy": "O 74%, Cu 22%"}, {"frequency_cm-1": 291, "symmetry": "Ag", "relative_intensity": null, "raman_active": true, "kinetic_energy": "O 100%"}, {"frequency_cm-1": 295, "symmetry": "Au", "relative_intensity": 20, "raman_active": false, "kinetic_energy": "O 87%"}, {"frequency_cm-1": 301, "symmetry": "Ag", "relative_intensity": null, "raman_active": true, "kinetic_energy": "O 78%, Nb 22%"}, {"frequency_cm-1": 304, "symmetry": "Au", "relative_intensity": 23, "raman_active": false, "kinetic_energy": "O 57%, Cu 25%, Nb 18%"}, {"frequency_cm-1": 344, "symmetry": "Ag", "relative_intensity": null, "raman_active": true, "kinetic_energy": "O 80%, Nb 20%"}, {"frequency_cm-1": 363, "symmetry": "Au", "relative_intensity": 17, "raman_active": false, "kinetic_energy": "O 63%, Cu 29%"}, {"frequency_cm-1": 420, "symmetry": "Au", "relative_intensity": 5, "raman_active": false, "kinetic_energy": "O 89%"}, {"frequency_cm-1": 436, "symmetry": "Ag", "relative_intensity": null, "raman_active": true, "kinetic_energy": "O 98%"}, {"frequency_cm-1": 475, "symmetry": "Au", "relative_intensity": 43, "raman_active": false, "kinetic_energy": "O 77%, Nb 22%"}, {"frequency_cm-1": 489, "symmetry": "Ag", "relative_intensity": null, "raman_active": true, "kinetic_energy": "O 97%"}, {"frequency_cm-1": 514, "symmetry": "Au", "relative_intensity": 100, "raman_active": false, "kinetic_energy": "O 93%", "motion": "stretches Nb–O"}, {"frequency_cm-1": 659, "symmetry": "Ag", "relative_intensity": null, "raman_active": true, "kinetic_energy": "O 97%", "motion": "stretches Nb–O"}, {"frequency_cm-1": 686, "symmetry": "Au", "relative_intensity": 86, "raman_active": false, "kinetic_energy": "O 89%", "motion": "stretches Nb–O"}, {"frequency_cm-1": 704, "symmetry": "Ag", "relative_intensity": null, "raman_active": true, "kinetic_energy": "O 86%", "motion": "stretches Nb–O"}, {"frequency_cm-1": 812, "symmetry": "Au", "relative_intensity": 39, "raman_active": false, "kinetic_energy": "O 94%", "motion": "stretches Nb–O"}, {"frequency_cm-1": 865, "symmetry": "Ag", "relative_intensity": null, "raman_active": true, "kinetic_energy": "O 91%", "motion": "stretches Nb–O"}]}, "ground_state": {"method": "r²SCAN", "program": "dft", "energy_above_hull_meV_per_atom": 31, "magnetic_order": "antiferromagnetic"}, "notes_on_the_results": {"notes": ["The second strongest line, at 686 cm⁻¹, is 86% as strong as the strongest, so a small error could make them change places.", "The Born charges, as means over directions and each element's atoms, are 2.22 for Cu, 5.98 for Nb and −2.36 for O. A line's dipole needn't follow from the mean Born charges, since their principal values run from 1.31 to 2.73 for Cu, from 4.53 to 7.04 for Nb and from −5.10 to −0.87 for O.", "The remaining notes are on the crystal's structure and ground state.", "Another structure of this formula, a measured one (COD 1006090) in space group P2_1/c, lies 29 meV per atom below the crystal.", "A non-collinear magnetic order, of which none was calculated, is likely to be lower.", "Without a U, the gap in r²SCAN of a compound with moments on an open d shell can be several times too narrow."]}, "run_times": {"this_property": ["r²SCAN finite-difference Γ-point phonons with their ground state (18 atoms, 80 k-points, spin-polarised): 4.5 min on 16 vCPUs (AMD EPYC).", "r²SCAN single point with Berry-phase polarisation, 28 runs (18 atoms, 144 k-points, spin-polarised): 10 to 33 s each on 16 vCPUs (AMD EPYC), summing to 12 min.", "HSE06 single point (18 atoms, 24 k-points, spin-polarised): 25 s on 16 vCPUs (AMD EPYC).", "HSE06 DFPT permittivity and Born charges with their ground state (18 atoms, 24 k-points, further k-points of its own for the field's response, spin-polarised): 3.5 min on 32 vCPUs (AMD EPYC).", "Together these used 6.4 vCPU-hours."]}}